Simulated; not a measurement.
{"material": "amorphous Si₄₉H₄₀N₁₁ at 1.806 g/cm³", "nominal_atomic_percent": {"H": 40.0, "N": 11.0, "Si": 49.0}, "how_its_cells_were_made": "Learned potentials (NEPs) cooled 6 melts of about 138 atoms (starting temperature 2500 to 3000 K) at 5.5 to 360 K/ps, at the stated density. Of several coolings of each, the amorphous one of lowest energy was annealed by the learned potential PET-MAD. The amorphous ones were 4 from NEP89 and 2 from the NEP fitted to PBEsol. VASP, in r²SCAN+rVV10 without spin, then relaxed each glass's atoms at 0 K. Springs hindered gas molecules from forming while it was hot. The density is an input. So fast a quench leaves far more dangling bonds than a real film has, and the composition may really crystallise or unmix.", "cell": "Number 4 of 6. One cell's values scatter about the glass's.", "atoms_in_the_cell": {"H": 56, "N": 16, "Si": 69}, "structure": {"method": "A learned potential's quench, last relaxed in r²SCAN+rVV10 by our DFT code.", "cubic_cell_side_angstrom": 12.682, "positions_angstrom": {"H": [[2.38, 7.61, 12.03], [10.3, 7.53, 11.79], [6.63, 10.34, 8.77], [10.14, 6.13, 2.51], [7.84, 9.16, 3.17], [7.81, 2.81, 6.5], [2.12, 9.79, 10.98], [3.03, 0.03, 9.48], [9.64, 8.09, 1.29], [8.55, 10.76, 7.04], [9.72, 10.9, 0.71], [0.95, 1.4, 5.7], [9.49, 5.85, 0.27], [1.79, 1.19, 7.88], [6.75, 2.13, 9.66], [7.88, 6.56, 1.77], [4.05, 11.16, 10.5], [10.71, 8.19, 3.65], [6.11, 9.59, 0.04], [5.59, 3.61, 5.57], [8.54, 10.56, 3.74], [8.22, 3.54, 0.38], [5.1, 1.26, 5.62], [0.18, 8.75, 5.29], [9.9, 0.19, 2.86], [0.17, 1.02, 9.61], [7.75, 11.57, 10.66], [9.24, 5.59, 10.62], [8.66, 12.25, 9.47], [0.45, 8.23, 10.78], [9.04, 9.56, 12.01], [6.49, 7.78, 6.53], [5.92, 10.36, 5.6], [5.58, 11.09, 3.35], [0.36, 10.8, 9.59], [1.22, 12.54, 11.12], [6.67, 12.56, 1.68], [3.26, 9.32, 9.18], [3.71, 11.11, 1.89], [6.27, 3.98, 11.11], [8.94, 12.31, 1.13], [10.4, 5.34, 6.56], [7.03, 0.47, 12.06], [7.52, 5.98, 11.71], [7.16, 9.24, 6.4], [8.96, 12.28, 5.69], [7.92, 1.06, 8.05], [12.48, 8.52, 8.13], [1.87, 7.39, 6.71], [11.42, 2.92, 10.96], [11.97, 6.08, 9.23], [7.03, 1.76, 4.12], [2.56, 11.48, 7.27], [3.98, 0.99, 8.54], [11.73, 9.42, 1.8], [9.61, 1.26, 11.72]], "N": [[8.7, 11.78, 10.37], [10.97, 9.3, 10.14], [11.08, 6.53, 9.07], [3.79, 0.69, 9.49], [7.11, 8.43, 7.02], [9.82, 8.71, 7.84], [8.4, 9.57, 3.91], [9.53, 11.85, 0.46], [10.54, 9.96, 5.52], [6.96, 6.58, 11.12], [8.4, 6.5, 8.47], [11.96, 4.05, 2.57], [9.23, 7.36, 5.55], [0.21, 11.27, 6.0], [10.99, 11.23, 8.11], [11.33, 12.06, 11.02]], "Si": [[2.06, 0.82, 4.88], [11.19, 8.22, 8.78], [9.64, 8.63, 11.04], [9.94, 5.77, 5.2], [7.03, 6.18, 2.94], [5.07, 4.58, 8.22], [10.06, 1.41, 3.71], [5.24, 10.01, 4.32], [9.67, 5.48, 9.18], [4.44, 6.45, 5.07], [3.23, 3.51, 7.22], [1.94, 8.73, 2.9], [0.03, 4.22, 0.99], [1.94, 11.45, 5.9], [12.08, 2.51, 3.4], [6.35, 0.89, 0.63], [3.9, 2.14, 5.41], [1.18, 4.59, 7.98], [4.05, 6.25, 9.53], [12.52, 3.54, 5.42], [11.97, 3.25, 7.67], [7.84, 7.46, 9.91], [0.74, 12.04, 1.34], [5.65, 4.52, 2.05], [2.76, 5.36, 3.83], [3.81, 1.93, 10.71], [12.65, 0.15, 11.9], [10.0, 0.65, 5.9], [5.46, 7.83, 3.48], [12.2, 10.06, 5.0], [4.09, 8.32, 8.47], [8.79, 2.07, 7.37], [2.96, 2.33, 1.73], [10.05, 3.2, 8.96], [3.37, 10.35, 11.54], [6.04, 4.95, 6.06], [7.96, 4.76, 4.59], [4.07, 0.99, 0.21], [0.34, 1.24, 8.16], [12.55, 2.59, 11.9], [11.89, 5.26, 3.91], [5.25, 6.72, 11.49], [1.08, 7.09, 11.5], [1.8, 4.71, 5.78], [3.22, 7.95, 6.36], [4.15, 5.72, 0.71], [11.56, 10.89, 9.75], [11.85, 12.29, 7.0], [4.06, 3.43, 3.41], [6.36, 8.88, 8.69], [0.08, 10.17, 2.59], [2.97, 9.66, 4.82], [7.23, 2.96, 1.33], [8.07, 2.65, 3.51], [0.92, 6.63, 2.95], [10.27, 6.75, 1.15], [9.94, 10.26, 7.14], [8.74, 7.59, 7.19], [9.73, 12.48, 11.57], [2.98, 11.67, 0.71], [3.89, 7.89, 1.71], [9.72, 8.74, 4.61], [2.35, 4.2, 0.54], [4.84, 8.83, 12.45], [12.56, 6.5, 0.75], [1.97, 3.37, 11.1], [5.72, 3.15, 10.0], [1.91, 5.44, 10.01], [1.19, 1.16, 2.73]]}}, "density": {"method": "It's an input.", "g_per_cm3": 1.81}, "pressure": {"method": "The static pressure at that density, in r²SCAN+rVV10 by our DFT code.", "known_error": "It was within 1.5 GPa of VASP's in 19 films. It depends on the quench, and isn't a prediction of a deposited film's stress.", "gpa": 1.0}, "thermal_conductivity": {"method": "Calculated by the harmonic theory of Allen and Feldman, in r²SCAN+rVV10 without spin, by our plane-wave PAW DFT code. That relaxed the cell's atoms again at its volume, to 0.003 eV/Å, and found its force constants by perturbation theory, at 500 eV and the k-point (¼, ¼, ¼). They were interpolated to 4×4×4 wavevectors, with the long-ranged forces of the Born charges. A mode's diffusivity sums its couplings to the others by the heat flux, and we gave that sum's delta function a Gaussian's standard deviation of 1.1 meV, which is four spacings of the lower half of the modes. The modes have Bose–Einstein statistics, and the structure is frozen at every temperature. Anharmonicity, the long free paths of sound waves, any electrons' heat and a film's interfaces are left out.", "known_error": "It failed its check, and can read far too low. For 17 films of silicon nitride, silicon and carbon at room temperature, it gave a median 0.7 of the measured value, and 0.4 to 1.0 for eight in ten. It told them apart no better than one constant does. Hydrogenated silicon came out at a third of the measured value, and a bulk diamond-like carbon at under a tenth. Three carbon films read 0.8 to 1.5 at room temperature, and 0.4 to 0.9 at 100 K.", "at_300_k_w_per_m_k": 0.43, "along_x_y_and_z_at_300_k_w_per_m_k": [0.382, 0.423, 0.484], "by_temperature_w_per_m_k": {"100 K": 0.26, "150 K": 0.333, "200 K": 0.379, "250 K": 0.409, "300 K": 0.43, "400 K": 0.455, "500 K": 0.469, "600 K": 0.478}}, "dielectric_response": {"method": "Perturbation theory in r²SCAN+rVV10 by our DFT code, on a shifted 2×2×2 mesh, with the ions' part from the harmonic modes at Γ. One soft mode can dominate that part in a cell.", "known_error": "These weren't checked against measurements, and defect levels in a quenched cell's gap can inflate them. In 16 cells the electronic constant was a median 7% above that of a method in VASP, and the static one 11%.", "electronic_dielectric_constant": 6.65, "static_dielectric_constant": 8.53, "mean_born_charges_e": {"H": -0.32, "N": -2.32, "Si": 0.8}}, "notes_on_the_results": {"remarks": ["The cells together hold free molecules, which a real film might lose: 1 H3N, 1 H4N."]}, "run_times": ["r²SCAN+rVV10 relaxation, perturbation theory with a field and Allen–Feldman sums in our DFT code (141 atoms): 3,652 s on 16 vCPUs (AMD EPYC)."]}